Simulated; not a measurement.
{"formula": "C10H16Cl2N4O8", "space_group": "P-1", "property": "band gap", "method": {"name": "HSE06, without phonons or spin–orbit coupling, but for the values that name the coupling", "program": "dft", "known_error": "In our tests on crystals of molecules or rare-gas atoms, HSE06's gap was 2 to 4.6 eV narrower than our G₀W₀'s and 3.8 narrower than one measured band gap, though 0.3 above one edge of absorption."}, "notes": ["HSE06's band edges were sought on its k-mesh, at points where the ground state's bands lie at or near their edges, and where its own levels pointed to a narrower gap. So a place that symmetry doesn't fix is usually taken from those bands, and is only rough.", "Coordinates of k are in the reciprocal axes of the conventional cell."], "caution": "The crystal's structure or ground state is in some doubt; see the notes after the results.", "structure": {"cell": {"a": 5.174, "b": 7.522, "c": 9.574, "alpha": 94.16, "beta": 96.5, "gamma": 96.8}, "sites": [["C", "2i", 0.015, 0.2182, 0.4387], ["C", "2i", 0.1101, 0.2492, 0.0715], ["C", "2i", 0.1301, 0.0608, 0.0091], ["C", "2i", 0.1386, 0.1722, 0.326], ["C", "2i", 0.1578, 0.6547, 0.7444], ["H", "2i", -0.0339, 0.3113, 0.0059], ["H", "2i", 0.0425, 0.1854, 0.5464], ["H", "2i", 0.2021, 0.0765, 0.9071], ["H", "2i", 0.2784, 0.0004, 0.0743], ["H", "2i", 0.2719, 0.5723, 0.8081], ["H", "2i", 0.2925, 0.0889, 0.3168], ["H", "2i", 0.2975, 0.3339, 0.0786], ["H", "2i", 0.292, 0.6185, 0.5473], ["O", "2i", 0.1264, 0.7354, 0.2482], ["O", "2i", 0.4406, 0.1193, 0.686], ["O", "2i", 0.4442, 0.5808, 0.3685], ["O", "2i", 0.4743, 0.6427, 0.1317], ["N", "2i", 0.0271, 0.2524, 0.2132], ["N", "2i", 0.1677, 0.6745, 0.6079], ["Cl", "2i", 0.401, 0.7112, 0.2651]], "relaxed_in": "r²SCAN+rVV10", "starting_structure": "a measured one from the Crystallography Open Database"}, "values": {"band_gap_eV": 6.0, "gap_type": "indirect", "valence_top_at": "zone-boundary point k = (−0.5, 0.5, 0.5)", "conduction_bottom_at": "near k = (0.32, −0.05, 0.2)", "least_direct_gap_eV": 6.06, "least_direct_gap_at": "near k = (0.5, −0.33, 0.39)", "band_gap_with_spin_orbit_eV": 6.0}, "ground_state": {"method": "r²SCAN+rVV10", "program": "dft", "energy_above_hull_meV_per_atom": 593, "band_gap_eV": 5.04, "magnetic_order": "none"}, "notes_on_the_results": {"notes": ["Spin–orbit coupling doesn't change the gap in r²SCAN on this structure, and so is taken not to change HSE06's.", "The remaining notes are on the crystal's structure and ground state.", "Its volume ends 9% smaller and its cell's a ends 7% shorter than in the measured structure from which it began. The calculation leaves out thermal and zero-point expansion."]}, "run_times": {"this_property": ["HSE06 single point with band energies (40 atoms, 16 k-points, bands at 6 k-points): 27 s on 16 vCPUs (AMD EPYC).", "r²SCAN single point, 2 runs (40 atoms): 6 s (30 k-points) and 11 s (105 k-points) on 16 vCPUs (AMD EPYC).", "r²SCAN single point with band energies, 2 runs (40 atoms, 30 k-points): 12 s (bands at 52 k-points) and 18 s (bands at 108 k-points) on 16 vCPUs (AMD EPYC).", "r²SCAN+SOC single point with band energies (40 atoms, 30 k-points, with a search for the band edges over many further k-points): 22 s on 16 vCPUs (AMD EPYC).", "Together these used 26 vCPU-minutes.", "Of these, the runs added for a study of the band edges with spin–orbit coupling (methods run: r²SCAN, r²SCAN+SOC) used 18 vCPU-minutes.", "A calculation may also rest on runs that weren't added for it."]}}